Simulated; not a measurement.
{"material": "amorphous Si₇₁Al₂₃Y₆ oxide", "family": "silicate glasses and oxynitrides", "design": {"base": "Si", "second": "Al", "second_percent": 23, "third": "Y", "third_percent": 6, "fourth": null, "fourth_percent": 0, "nitrogen": 0}, "nominal_atomic_percent": {"Al": 8.06, "O": 64.97, "Si": 24.87, "Y": 2.1}, "method": "One cell of this glass, which learned potentials quenched from the melt and DFT then relaxed. One cell's values scatter about the glass's. Springs kept the hot anions from pairing. So fast a quench leaves more disorder than a real glass has, and the composition may really crystallise or unmix. VASP then calculated the cells in r²SCAN+rVV10 at one k-point, without spin. A cell counts as relaxed if no force is over 0.15 eV/Å. A learned potential proposes how the ions follow a strain or a field, and directions in which it slides are pinned. That can leave one cell's modulus a fifth too high. The moduli are Voigt's averages, an upper bound. Neighbours are counted within 1.32 times the cation's usual distance to its three nearest anions, and their means are over the cations. The mean bond length averages each kind of bond's median. The formation energy is from the elements' crystals and molecules, whose runs had their own cutoff and k-meshes, with no correction. The electrons' responses are plain r²SCAN's. The spectrum is of independent electrons on a finer mesh, with the empty bands raised by HSE06's shift. Tauc's line is fitted where α is 30,000 to 200,000 per cm, and no gap is given where it ends well below the cells' lowest transitions. The index is at 633 nm, from ε∞ in a finite field, with that spectrum's dispersion.", "check_against_measurements": {"summary": "Against measurements on dense films and bulk glasses of oxides and oxynitrides, this method's mean error, and its root-mean-square error in a change, were: density 1% low and 5% (45 cases); Young's modulus 18% low and 21% (29 cases); index 1% high and 3% (34 cases); dielectric constant κ 3% low and 37% (76 cases); Tauc gap 13% low and 23% (31 cases, and 1 with no value). Over amorphous materials of all sorts, they were 1% high and 2% for 50 bond lengths, and 1% high and 13% for 53 coordination numbers. No formation energy or thermal conductivity was compared.", "properties": {"density": {"bar": "met", "least_change_taken_as_resolved": "12%"}, "Young's modulus": {"bar": "missed, with an error in a change of 21% (23% among films), against a bar of 11% and 64% for predicting no change", "least_change_taken_as_resolved": "26%"}, "refractive index": {"bar": "missed, with an error in a change of 4.1% among films, against a bar of 3.5% and 19% for predicting no change", "least_change_taken_as_resolved": "7%"}, "dielectric constant κ": {"bar": "missed, with an error in a change of 37% (45% among films), against a bar of 15% and 90% for predicting no change", "least_change_taken_as_resolved": "57%"}, "Tauc gap": {"bar": "missed, with an error in a change of 23%, against a bar of 9% and 39% for predicting no change", "least_change_taken_as_resolved": "26%"}, "mean bond length": {"bar": "missed, with an error in a change of 2.7% among films, against a bar of 2% and 22% for predicting no change", "least_change_taken_as_resolved": "4%"}, "mean coordination number": {"bar": "missed, with an error in a change of 13% (15% among films), against a bar of 10% and 69% for predicting no change", "least_change_taken_as_resolved": "17%"}}}, "atoms_in_the_cell": {"Al": 8, "O": 65, "Si": 25, "Y": 2}, "density_g_per_cm3": 2.615, "youngs_modulus_gpa": 86.675, "mean_coordination": 4.229, "mean_bond_length_angstrom": 1.727, "formation_energy_ev_per_atom": -3.062, "bulk_modulus_gpa": 51.393, "shear_modulus_gpa": 35.554, "failures": [], "structure_from_the_learned_potential": {"cubic_cell_side_angstrom": 11.083, "positions_angstrom": {"Al": [[8.868, 9.742, 8.626], [1.25, 3.805, 1.874], [4.477, 5.004, 1.875], [7.309, 10.127, 6.611], [9.368, 6.461, 4.136], [5.836, 10.71, 10.81], [2.642, 5.457, 10.89], [10.04, 8.631, 5.796]], "O": [[0.901, 4.937, 0.133], [5.234, 9.315, 9.971], [3.84, 5.714, 7.125], [0.798, 9.387, 0.014], [6.32, 3.559, 4.91], [7.597, 10.151, 2.737], [4.844, 3.348, 7.785], [11.0, 6.82, 4.574], [3.097, 9.222, 0.998], [4.719, 6.445, 2.887], [3.886, 10.515, 7.329], [1.069, 5.601, 7.355], [6.547, 6.295, 4.825], [8.493, 6.281, 2.639], [7.375, 2.678, 8.349], [10.72, 6.355, 9.435], [0.262, 9.645, 5.145], [2.11, 5.314, 4.924], [2.597, 8.169, 7.245], [5.139, 7.805, 7.69], [4.57, 5.755, 0.206], [2.513, 3.506, 6.894], [5.086, 10.895, 1.282], [10.946, 2.795, 1.409], [4.467, 8.96, 3.12], [9.921, 2.134, 3.736], [8.743, 8.014, 4.679], [3.056, 0.121, 2.859], [9.63, 8.898, 9.866], [10.826, 0.999, 5.972], [8.915, 2.673, 6.139], [2.351, 7.175, 10.61], [6.472, 0.577, 7.09], [10.282, 7.488, 7.099], [4.183, 2.011, 4.486], [4.101, 7.556, 5.219], [6.539, 7.106, 9.864], [10.596, 7.27, 0.734], [2.175, 0.696, 5.203], [8.481, 3.634, 2.18], [8.436, 0.4, 4.95], [6.406, 1.298, 3.571], [1.962, 2.583, 3.101], [2.654, 9.589, 9.464], [3.033, 4.531, 9.418], [8.724, 5.001, 5.138], [6.531, 9.905, 4.999], [6.872, 5.447, 0.928], [8.474, 0.347, 8.811], [7.495, 10.374, 0.127], [9.684, 9.627, 1.352], [0.076, 3.868, 5.675], [2.857, 4.543, 1.418], [7.179, 9.123, 8.171], [6.2, 4.594, 9.608], [5.242, 3.566, 2.511], [2.218, 7.301, 3.294], [1.326, 10.53, 7.369], [5.904, 0.941, 9.643], [8.859, 1.091, 1.596], [6.872, 4.893, 7.045], [9.673, 4.914, 7.577], [9.056, 9.769, 6.823], [9.337, 5.122, 0.24], [0.528, 5.123, 2.816]], "Si": [[3.916, 10.12, 2.017], [2.724, 1.399, 3.78], [6.049, 5.796, 10.651], [9.655, 4.088, 6.219], [7.002, 4.938, 5.438], [9.613, 2.423, 2.156], [2.626, 9.68, 7.88], [5.559, 2.674, 3.763], [0.868, 10.933, 5.863], [8.443, 10.641, 1.351], [2.248, 8.751, 10.792], [1.452, 4.562, 6.182], [6.379, 3.896, 8.208], [7.096, 1.102, 8.581], [10.719, 5.889, 10.97], [3.499, 4.365, 7.94], [5.964, 8.346, 8.971], [10.71, 6.18, 7.869], [8.354, 5.098, 1.504], [1.188, 6.145, 3.831], [9.568, 1.538, 5.165], [3.892, 7.303, 6.809], [10.418, 8.784, 0.173], [3.776, 7.526, 3.628], [7.192, 11.06, 4.016]], "Y": [[4.277, 1.31, 6.696], [6.813, 7.957, 3.586]]}}, "structure_relaxed_by_dft": {"cubic_cell_side_angstrom": 11.069, "positions_angstrom": {"Al": [[8.899, 9.732, 8.609], [1.231, 3.809, 1.859], [4.477, 5.011, 1.864], [7.35, 10.169, 6.598], [9.358, 6.435, 4.133], [5.829, 10.723, 10.787], [2.638, 5.438, 10.882], [10.04, 8.605, 5.777]], "O": [[0.895, 4.907, 0.148], [5.203, 9.361, 9.913], [3.866, 5.708, 7.116], [0.817, 9.367, 0.13], [6.314, 3.507, 4.923], [7.554, 10.112, 2.742], [4.867, 3.343, 7.786], [10.984, 6.804, 4.594], [3.159, 9.187, 0.976], [4.711, 6.466, 2.853], [3.859, 10.525, 7.338], [1.08, 5.592, 7.331], [6.524, 6.231, 4.787], [8.493, 6.251, 2.639], [7.415, 2.708, 8.386], [10.723, 6.329, 9.424], [0.253, 9.621, 5.089], [2.12, 5.296, 4.901], [2.612, 8.152, 7.209], [5.164, 7.806, 7.669], [4.547, 5.769, 0.196], [2.536, 3.499, 6.88], [5.082, 10.922, 1.272], [10.908, 2.79, 1.415], [4.468, 8.981, 3.123], [9.857, 2.141, 3.739], [8.721, 7.984, 4.687], [3.03, 0.124, 2.831], [9.671, 8.913, 9.864], [10.796, 0.981, 5.95], [8.894, 2.659, 6.156], [2.321, 7.149, 10.608], [6.492, 0.619, 7.088], [10.29, 7.493, 7.103], [4.157, 2.007, 4.463], [4.141, 7.548, 5.199], [6.526, 7.158, 9.883], [10.565, 7.241, 0.741], [2.157, 0.685, 5.18], [8.423, 3.609, 2.159], [8.39, 0.388, 4.959], [6.375, 1.281, 3.551], [1.931, 2.583, 3.085], [2.581, 9.548, 9.443], [3.03, 4.519, 9.407], [8.719, 4.969, 5.116], [6.499, 9.892, 5.024], [6.844, 5.463, 0.934], [8.498, 0.352, 8.789], [7.475, 10.335, 0.124], [9.649, 9.588, 1.385], [0.086, 3.843, 5.67], [2.856, 4.54, 1.428], [7.197, 9.147, 8.16], [6.196, 4.64, 9.588], [5.244, 3.578, 2.508], [2.208, 7.315, 3.303], [1.291, 10.482, 7.335], [5.933, 0.974, 9.644], [8.822, 1.066, 1.61], [6.888, 4.883, 7.032], [9.663, 4.914, 7.559], [9.081, 9.758, 6.806], [9.309, 5.101, 0.234], [0.515, 5.134, 2.803]], "Si": [[3.923, 10.124, 2.005], [2.696, 1.397, 3.763], [6.032, 5.829, 10.64], [9.651, 4.069, 6.213], [7.003, 4.896, 5.426], [9.57, 2.41, 2.153], [2.602, 9.66, 7.86], [5.539, 2.665, 3.753], [0.855, 10.903, 5.83], [8.407, 10.6, 1.364], [2.244, 8.728, 10.797], [1.463, 4.544, 6.165], [6.396, 3.904, 8.21], [7.126, 1.128, 8.582], [10.701, 5.863, 10.958], [3.518, 4.359, 7.933], [5.97, 8.381, 8.946], [10.708, 6.171, 7.855], [8.325, 5.085, 1.5], [1.185, 6.145, 3.828], [9.529, 1.529, 5.167], [3.919, 7.297, 6.789], [10.413, 8.769, 0.208], [3.771, 7.541, 3.614], [7.148, 11.03, 4.014]], "Y": [[4.304, 1.31, 6.684], [6.78, 7.934, 3.622]]}}, "run_times": ["melt and quench on the learned potential PET-MAD-S 1.6 (with VASP's single points, to correct its pressure), 6 runs (97 to 100 atoms): 3,152 to 6,128 s each on 4 vCPUs (AMD EPYC, Intel Xeon).", "r²SCAN+rVV10 relaxation in VASP, 6 runs (97 to 100 atoms): 342 to 1,013 s each on 16 vCPUs (AMD EPYC, Intel Xeon).", "r²SCAN response to a field in VASP, 4 runs (100 atoms): 1,465 to 2,550 s each on 16 vCPUs (AMD EPYC).", "r²SCAN+rVV10 force constants in VASP, 4 runs (100 atoms): 510 to 709 s each on 16 vCPUs (AMD EPYC, Intel Xeon).", "r²SCAN+rVV10 elastic constants in VASP, 6 runs (97 to 100 atoms): 761 to 1,887 s each on 16 vCPUs (AMD EPYC, Intel Xeon).", "HSE06 levels in VASP, 4 runs (100 atoms): 156 to 338 s each on 16 vCPUs (AMD EPYC).", "r²SCAN optical spectrum in VASP, 4 runs (100 atoms): 580 to 1,142 s each on 16 vCPUs (AMD EPYC).", "r²SCAN response to a field in VASP (again, by damped steps, as the Born charges had missed their sum rule) (100 atoms): 2,152 s on 16 vCPUs (AMD EPYC)."]}